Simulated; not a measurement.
{"material": "Pm-3m YPd₃(110) on Pm-3m YAg(110)", "family": "joints between two conductors", "design": {"substrate": "YAg", "film": "YPd3", "fit": 1}, "method": "One abrupt interface between two stoichiometric slabs in vacuum, at 0 K, with the film strained to the substrate. Indices are on the axes of each space group's standard setting. Each crystal was relaxed beforehand in r²SCAN+rVV10 in VASP. The learned potential PET-MAD ranked its faces and endings, and with D3 chose the arrangement, and but for magnetic metals and some other magnets set the film's thinning and inner displacements and each slab's far face, which DFT holds as they are. r²SCAN+rVV10 in our DFT code (PAW, 480 eV, dipole correction) relaxed up to 6 Å on each side of the interface, and the same atoms of each slab alone, for up to three pairs of endings. The values are those of the pair with the highest work of separation less the cost of its two cuts, which is the potential's less what the bare slabs gain in DFT.", "check_against_measurements": {"summary": "The works were compared with published values for 30 pairs. The 6 pairs of solid elements, whose values rest on estimated surface energies, were 0.27 J/m² off (root mean square), but the 24 of a metal on a carbide, nitride or boride, mostly measured as liquid drops and then raised by 28% (the median by which the solid metals' calculated surface energies exceed their liquids' measured surface tensions), were 1.3 J/m² too high on average, and their differences hardly beat predicting none (1.15 against 1.26 J/m²). The work functions of 41 faces, nearly all of elements, were 0.31 eV off, and 0.11 eV too low on average. Works between other compounds, and the distance, are unchecked. About a fifth of the library was added after this comparison: most of its magnets, ordered alloys and semimetals, every crystal of over 24 atoms, and those with Pr, Nd or a noble gas.", "properties": {"work of separation": {"bar": "missed, with an error in a change of 1.18 J/m², against a bar of 0.45 and 1.44 for predicting no change", "least_change_taken_as_resolved": "1.45 J/m²"}, "contact potential": {"bar": "missed, with an error in a change of 0.41 eV, against a bar of 0.30 and 0.82 for predicting no change", "least_change_taken_as_resolved": "0.45 eV"}}}, "warnings": ["Nothing tests how far the two crystals would react in time, or whether this interface could be grown. Other faces, endings or oxygen contents can give very different values."], "substrate": {"formula": "YAg", "space_group": "Pm-3m", "lattice_lengths_A": [3.61, 3.61, 3.61], "face": "(110)", "cells_in_the_ending": 1, "outer_planes_before_relaxing": "YAg, YAg at 2.6 Å", "on_the_relaxed_bare_face": "each element's outermost atom lies at a depth of 0.0 Å for Y and 0.2 Å for Ag", "bare_work_function_eV": 3.4}, "film": {"formula": "YPd3", "space_group": "Pm-3m", "lattice_lengths_A": [4.083, 4.083, 4.083], "face": "(110)", "cells_in_the_ending": 1, "outer_planes_before_relaxing": "Pd₂, YPd at 1.4 Å, Pd₂ at 2.9 Å", "on_the_relaxed_bare_face": "each element's outermost atom lies at a depth of 0.0 Å for Pd and 1.2 Å for Y", "note": "The lattice lengths are the unstrained crystal's, and the bare levels the strained film's.", "bare_work_function_eV": 4.47}, "fit": "3 cells of YPd₃(110) on 4 of YAg(110), with [1-11] along [001], in 73.7 Å² and 88 atoms; the film is strained by +2.1% and +2.1% in the plane and −1.4% along its normal", "values": {"work_of_separation_J_per_m2": 3.5, "shortest_distance_across_A": 2.66, "contact_potential_eV": 1.07}, "standard_errors": {}, "definitions": {"work_of_separation_J_per_m2": "The energy to part the interface into two relaxed slabs, with the film still strained.", "shortest_distance_across_A": "The shortest distance between an atom of the substrate and one of the film.", "contact_potential_eV": "The film's work function less the substrate's, on the bare faces that join."}, "search": ["the learned potential PET-MAD, with D3's dispersion, relaxed 30 placings of 3 pairs of endings, and has a work of separation of 3.56 J/m² for this one", "YAg ends, before relaxing and in one cell of its face, in YAg, YAg at 2.6 Å", "YPd₃ ends, before relaxing and in one cell of its face, in Pd₂, YPd at 1.4 Å, Pd₂ at 2.9 Å"], "other_endings": ["in the same DFT with YPd₃ ending in Pd, YPd at 1.4 Å, Pd₂ at 2.9 Å (the cut goes through a plane of Pd₂, and leaves it partly filled, with Pd), which ranks 0.79 J/m² behind: contact potential +0.54 eV and work of separation 2.81 J/m², with a bare work function of 3.94 eV for YPd₃ and Pd–Ag nearest across (its joined cell's furthest atom, of Pd, moved 1.04 Å)", "in the same DFT with YPd₃ ending in YPd, Pd₂ at 1.4 Å, YPd at 2.9 Å, which ranks 1.20 J/m² behind: contact potential −0.05 eV and work of separation 2.30 J/m², with a bare work function of 3.35 eV for YPd₃ and Pd–Y nearest across (its joined cell's furthest atom, of Y, moved 2.17 Å; less sure, for a rearranged joined cell)"], "bonding": "shortest distance across 2.66 Å (Pd–Y, the film's atom first); contacts within 1.17 times their covalent radii and 0.7 Å of both atoms' shortest: Pd–Y 17.6 per nm² at 2.66–3.04 Å, Pd–Ag 10.9 per nm² at 2.75–2.79 Å, Y–Y 1.4 per nm² at 3.37 Å, Y–Ag 1.4 per nm² at 3.47 Å", "structure": {"cell_A": [[7.22, 0.0, 0.0], [0.0, 10.211, 0.0], [0.0, 0.0, 35.84]], "symbols": "Y Ag Y Ag Y Ag Y Ag Y Ag Y Ag Y Ag Y Ag Y Ag Y Ag Y Ag Y Ag Y Ag Y Ag Y Ag Y Ag Y Ag Y Ag Y Ag Y Ag Y Pd Pd Pd Y Pd Pd Pd Y Pd Pd Pd Y Pd Pd Pd Y Pd Pd Pd Y Pd Pd Pd Y Pd Pd Pd Y Pd Pd Pd Y Pd Pd Pd Y Pd Pd Pd Y Pd Pd Pd Y Pd Pd Pd", "substrate_atoms": 40, "positions_from_the_learned_potential_A": [[0.0, 10.21, 6.94], [1.8, 2.55, 7.15], [7.22, 2.55, 9.52], [1.81, 10.21, 9.41], [0.0, 0.0, 12.05], [1.8, 2.55, 12.05], [0.01, 2.55, 14.49], [1.9, 0.03, 14.65], [0.01, 0.01, 17.07], [1.7, 2.53, 17.06], [0.0, 5.1, 6.94], [1.8, 7.65, 7.15], [7.22, 7.65, 9.52], [1.81, 5.1, 9.41], [0.0, 5.11, 12.05], [1.8, 7.66, 12.05], [7.21, 7.67, 14.49], [1.93, 5.12, 14.63], [0.0, 5.11, 16.98], [1.67, 7.6, 17.0], [3.61, 10.21, 6.94], [5.41, 2.55, 7.15], [3.61, 2.55, 9.52], [5.42, 10.21, 9.41], [3.61, 0.0, 12.05], [5.42, 2.55, 12.05], [3.6, 2.53, 14.67], [5.31, 10.19, 14.68], [3.62, 0.01, 17.61], [5.54, 2.63, 16.99], [3.61, 5.1, 6.94], [5.41, 7.65, 7.15], [3.61, 7.65, 9.52], [5.42, 5.1, 9.41], [3.61, 5.11, 12.05], [5.42, 7.66, 12.05], [3.61, 7.68, 14.66], [5.28, 5.08, 14.64], [3.61, 5.12, 17.33], [5.53, 7.71, 17.05], [3.62, 0.02, 28.9], [6.02, 8.53, 28.86], [6.01, 0.88, 27.64], [1.22, 9.37, 27.65], [6.02, 8.53, 26.13], [3.61, 0.02, 26.18], [1.21, 9.37, 24.74], [6.02, 0.87, 24.73], [3.61, 0.02, 23.32], [6.02, 8.52, 23.29], [6.04, 0.85, 21.91], [1.19, 9.4, 21.91], [6.02, 8.53, 20.41], [3.61, 0.02, 20.48], [1.39, 9.24, 19.19], [5.84, 1.01, 19.19], [6.02, 3.42, 28.9], [1.21, 1.72, 28.86], [1.19, 4.28, 27.64], [3.63, 2.56, 27.65], [1.2, 1.72, 26.13], [6.02, 3.42, 26.18], [3.62, 2.57, 24.74], [1.2, 4.27, 24.73], [6.02, 3.4, 23.29], [1.21, 1.72, 23.29], [1.18, 4.26, 21.93], [3.6, 2.55, 21.88], [1.21, 1.72, 20.41], [6.05, 3.46, 20.39], [3.66, 2.66, 19.04], [1.3, 4.33, 19.17], [1.21, 6.83, 28.9], [3.61, 5.12, 28.86], [3.6, 7.69, 27.64], [6.03, 5.96, 27.65], [3.61, 5.12, 26.13], [1.2, 6.83, 26.18], [6.02, 5.97, 24.74], [3.61, 7.67, 24.73], [1.21, 6.84, 23.29], [3.61, 5.12, 23.38], [3.62, 7.7, 21.88], [6.04, 5.98, 21.93], [3.61, 5.12, 20.69], [1.18, 6.79, 20.39], [5.92, 5.91, 19.17], [3.56, 7.58, 19.04]], "relaxed_positions_A": [[0.0, 10.21, 6.94], [1.8, 2.55, 7.15], [7.22, 2.55, 9.52], [1.81, 10.21, 9.41], [0.0, 0.0, 12.05], [1.8, 2.55, 12.05], [-0.0, 2.55, 14.48], [1.91, 0.03, 14.64], [0.0, 0.01, 17.06], [1.68, 2.51, 17.05], [0.0, 5.1, 6.94], [1.8, 7.65, 7.15], [7.22, 7.65, 9.52], [1.81, 5.1, 9.41], [0.0, 5.11, 12.05], [1.8, 7.66, 12.05], [7.22, 7.67, 14.48], [1.92, 5.13, 14.59], [-0.0, 5.11, 16.96], [1.67, 7.6, 16.98], [3.61, 10.21, 6.94], [5.41, 2.55, 7.15], [3.61, 2.55, 9.52], [5.42, 10.21, 9.41], [3.61, 0.0, 12.05], [5.42, 2.55, 12.05], [3.6, 2.54, 14.65], [5.31, 10.18, 14.65], [3.61, 0.01, 17.59], [5.54, 2.62, 16.96], [3.61, 5.1, 6.94], [5.41, 7.65, 7.15], [3.61, 7.65, 9.52], [5.42, 5.1, 9.41], [3.61, 5.11, 12.05], [5.42, 7.66, 12.05], [3.62, 7.67, 14.65], [5.29, 5.08, 14.59], [3.61, 5.12, 17.3], [5.54, 7.73, 17.05], [3.62, 0.02, 28.88], [6.02, 8.53, 28.84], [6.01, 0.88, 27.62], [1.22, 9.37, 27.63], [6.02, 8.53, 26.11], [3.61, 0.02, 26.17], [1.21, 9.37, 24.72], [6.02, 0.87, 24.71], [3.61, 0.02, 23.32], [6.01, 8.52, 23.27], [6.04, 0.84, 21.9], [1.19, 9.41, 21.9], [6.02, 8.53, 20.4], [3.61, 0.02, 20.45], [1.39, 9.22, 19.18], [5.83, 1.02, 19.17], [6.02, 3.42, 28.88], [1.21, 1.72, 28.84], [1.19, 4.28, 27.62], [3.63, 2.56, 27.63], [1.2, 1.72, 26.11], [6.02, 3.42, 26.17], [3.62, 2.57, 24.72], [1.2, 4.27, 24.71], [6.02, 3.4, 23.28], [1.22, 1.72, 23.27], [1.18, 4.26, 21.9], [3.62, 2.54, 21.86], [1.21, 1.72, 20.4], [6.05, 3.47, 20.37], [3.65, 2.66, 19.0], [1.32, 4.33, 19.13], [1.21, 6.83, 28.88], [3.61, 5.12, 28.84], [3.6, 7.69, 27.62], [6.03, 5.96, 27.63], [3.61, 5.12, 26.11], [1.2, 6.83, 26.17], [6.02, 5.97, 24.72], [3.61, 7.68, 24.71], [1.21, 6.84, 23.28], [3.61, 5.12, 23.35], [3.61, 7.7, 21.86], [6.05, 5.98, 21.9], [3.61, 5.12, 20.67], [1.18, 6.77, 20.38], [5.91, 5.91, 19.13], [3.57, 7.58, 19.0]], "largest_force_eV_per_A": 0.02}, "run_times": ["structure search with the learned potential PET-MAD and D3 (88 atoms): 140 s on 16 vCPUs (Intel Xeon).", "r²SCAN+rVV10 relaxation of a slab in our DFT code, 7 runs (40 to 88 atoms): 22 to 266 s each on 16 vCPUs (AMD EPYC, Intel Xeon).", "r²SCAN+rVV10 single point of a slab in our DFT code, 7 runs (40 to 88 atoms): 24 to 342 s each on 16 vCPUs (AMD EPYC, Intel Xeon)."]}